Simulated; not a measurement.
{"formula": "Ca8Pt2Sb", "space_group": "C2/m", "property": "optical response and colour of a metal", "method": {"name": "r²SCAN", "program": "dft", "known_error": "In our tests on 21 metals, its reflectance near 633 nm missed the measured one by 4 percentage points in the median, but by 19 to 28 in copper, TiN and AuAl₂, and in an earlier test by 38 in VN."}, "notes": ["The spectrum is that of independent particles, without local fields or spin–orbit coupling. The free electrons' damping isn't calculated, but taken as 0.1 eV. The transitions between bands are smeared by 0.1 eV, and their lifetimes, which would smooth peaks and dips, are left out.", "A reflectance is a flat surface's at normal incidence, and the colour is that of its mirror reflection in daylight. They and ε are means over polarisations. The film is free-standing and has that mean ε, and the sunlight is AM1.5G. The sphere is far smaller than the wavelength, and a value for a range is a mean over photon energy.", "The lowest plasmon is taken as the first energy at which ε₁ rises through zero with an ε₂ under 2, or under 5 if that zero is sharp. The strongest peak of energy loss can lie far higher. Over 8 eV ε₁ often grazes zero, so the plasmon can be many eV wide, and another zero could have counted. Its energy hasn't been tested against measurement."], "values": {"unscreened_plasma_energy_of_free_electrons_eV": 2.18, "least_unscreened_plasma_energy_over_polarisations_eV": 1.89, "polarisation_of_plasmon_and_onset": "in the direction in which the crystal conducts best", "lowest_plasmon_eV": 10.32, "interband_onset_eV": null, "reflectance_percent": {"450 nm": 37, "550 nm": 47, "633 nm": 55, "650 nm": 55}, "permittivity_at_633_nm": {"ε1": -4.8, "ε2": 10}, "interband_ε2": {"0.5 eV": 36, "0.75 eV": 36, "1 eV": 27, "1.25 eV": 22, "1.5 eV": 18, "2 eV": 9.6, "3 eV": 6.2, "5 eV": 4.5}, "plasmonic_quality_−ε1/ε2_at_633_nm": 0.46, "colour_CIELAB": {"L*": 74, "a*": 4, "b*": 12, "C*": 13}, "sunlight_absorbed_by_an_opaque_piece_percent": 48, "daylight_through_a_10_nm_film_percent": 47, "width_of_hyperbolic_range_eV": 0.0, "absorption_of_a_small_sphere_in_water_um2_per_um3": {"400 to 700 nm": 31, "700 to 1350 nm": 7.4}, "mean_interband_ε2_from_800_to_2500_nm": 27}, "structure": {"cell": {"a": 9.201, "b": 13.427, "c": 5.595, "beta": 103.37}, "sites": [["Ca", "4g", 0, 0.2441, 0], ["Ca", "4i", 0.38, 0, 0.2029], ["Ca", "8j", 0.1971, 0.1362, 0.5847], ["Pt", "4h", 0, 0.3153, 0.5], ["Sb", "2a", 0, 0, 0]], "relaxed_in": "r²SCAN", "starting_structure": "a calculated one from the Alexandria database"}, "ground_state": {"method": "r²SCAN", "program": "dft", "energy_above_hull_meV_per_atom": 90, "magnetic_order": "none"}, "notes_on_the_results": {"notes": ["The free electrons' plasma energy is 2.18 eV (2.4 at 9° from a, 2.2 nearly perpendicular to the ab plane and 1.9 along b). The plasmon is given for light polarised in the direction in which the crystal conducts best. That polarisation's ε₁ first rises through zero at 0.66 eV, but with an ε₂ of 34 that is too damped to count as a plasmon. The lowest zero that is sharp, or has little loss, is the plasmon at 10.32 eV.", "For light polarised in the direction in which the crystal conducts best, the ε₂ of the transitions between bands is already over 1 at 0.3 eV, the lowest energy that is looked at, so no onset is given. A clear window, in which it stays under 1 just above the plasmon, is looked for only where the plasmon lies under 5 eV.", "At 633 nm, depending on the polarisation, the reflectance runs from 53 to 57%, a contrast of 4 points.", "The absorption of a small sphere of it in water has no strong, clear peak between 0.5 and 5 eV, but rises to 83 μm² per μm³ by 5 eV. The sphere's plasmon needs ε₁ near −3.5 and a small ε₂.", "From 2.58 eV to 3.90 eV, ε₁ is negative for one polarisation and positive for another, and that is the widest of several such stretches. But to count as hyperbolic it has to be larger in size than ε₂ in both, and no such range is 0.05 eV wide. Within that stretch it comes nearest at 3.56 eV, where ε is −1.7 + 5.8i at 26° from c and 1.5 + 5.6i at 13° from a."]}, "run_times": {"this_property": ["r²SCAN single point with independent-particle optics (11 atoms, 200 k-points, 100-point k-mesh for the optics, 208 bands, k·p interpolation between the k-points): 59 s on 16 vCPUs (AMD EPYC)."]}}